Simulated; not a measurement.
{"formula": "C6H18Cl2O6P2Pd", "space_group": "Cc", "property": "band gap", "method": {"name": "HSE06, without phonons or spin–orbit coupling, but for the values that name the coupling", "program": "dft", "known_error": "In our tests on crystals of molecules or rare-gas atoms, HSE06's gap was 2 to 4.6 eV narrower than our G₀W₀'s and 3.8 narrower than one measured band gap, though 0.3 above one edge of absorption."}, "notes": ["If this gap lies between the filled and the empty d levels of Pd, excitations within that shell can absorb light far below it.", "Coordinates of k are in the reciprocal axes of the conventional cell."], "structure": {"cell": {"a": 6.647, "b": 16.565, "c": 13.106, "beta": 98.63}, "sites": [["Pd", "4a", 0.0029, 0.1072, 0.0045], ["H", "4a", 0.0401, 0.2643, 0.8569], ["H", "4a", 0.053, 0.2398, 0.7252], ["H", "4a", -0.0069, 0.3219, 0.528], ["H", "4a", 0.1384, 0.233, 0.567], ["H", "4a", 0.1698, 0.4859, 0.112], ["H", "4a", 0.1722, 0.3962, 0.7643], ["H", "4a", 0.2032, 0.3789, 0.1116], ["H", "4a", 0.2965, 0.0712, 0.3477], ["H", "4a", 0.2846, 0.1361, 0.8422], ["H", "4a", 0.3319, 0.064, 0.7467], ["H", "4a", 0.3522, 0.1977, 0.2551], ["H", "4a", 0.3958, 0.0149, 0.461], ["H", "4a", 0.4136, 0.3516, 0.8153], ["H", "4a", 0.4151, 0.1224, 0.4613], ["H", "4a", 0.3854, 0.4039, 0.6959], ["H", "4a", 0.4198, 0.4429, 0.1384], ["H", "4a", 0.4007, 0.2745, 0.9834], ["H", "4a", 0.4196, 0.1654, 0.7392], ["C", "4a", 0.0366, 0.2618, 0.5049], ["C", "4a", 0.2677, 0.4366, 0.0944], ["C", "4a", 0.323, 0.0709, 0.4321], ["C", "4a", 0.3372, 0.4018, 0.7715], ["C", "4a", 0.3907, 0.1166, 0.791], ["C", "4a", 0.4517, 0.2481, 0.2813], ["P", "4a", 0.2524, 0.3453, 0.3889], ["P", "4a", 0.4543, 0.4825, 0.9423], ["O", "4a", 0.0791, 0.4088, 0.3541], ["O", "4a", 0.1322, 0.0807, 0.471], ["O", "4a", 0.14, 0.2653, 0.4152], ["O", "4a", 0.2754, 0.4365, 0.9842], ["O", "4a", 0.3287, 0.3198, 0.2851], ["O", "4a", 0.3965, 0.4783, 0.8213], ["Cl", "4a", 0.0445, 0.2381, 0.0765], ["Cl", "4a", 0.2806, 0.0623, 0.127]], "relaxed_in": "r²SCAN+rVV10", "starting_structure": "a measured one from the Crystallography Open Database"}, "values": {"band_gap_eV": 4.55, "gap_type": "indirect, but nearly direct", "valence_top_at": "Γ", "conduction_bottom_at": "zone-boundary point k = (0.5, 0.5, −0.5)", "least_direct_gap_eV": 4.57, "least_direct_gap_at": "zone-boundary point k = (0.5, 0.5, −0.5)", "band_gap_with_spin_orbit_eV": 4.53}, "ground_state": {"method": "r²SCAN+rVV10", "program": "dft", "energy_above_hull_meV_per_atom": 162, "band_gap_eV": 3.54, "magnetic_order": "none"}, "notes_on_the_results": {"notes": ["The gap with spin–orbit coupling is HSE06's, less the 0.02 eV that the coupling takes from the gap in r²SCAN on this structure.", "The remaining notes are on the crystal's structure and ground state.", "Its volume ends 6% smaller than in the measured structure from which it began. The calculation leaves out thermal and zero-point expansion."]}, "run_times": {"this_property": ["HSE06 single point with band energies (70 atoms, 12 k-points, bands at 5 k-points): 44 s on 32 vCPUs (AMD EPYC).", "r²SCAN single point, 2 runs (70 atoms): 16 s (16 k-points) and 39 s (75 k-points) on 16 vCPUs (AMD EPYC).", "r²SCAN single point with band energies, 2 runs (70 atoms, 16 k-points): 36 s (bands at 42 k-points) and 45 s (bands at 53 k-points) on 16 vCPUs (AMD EPYC).", "r²SCAN+SOC single point with band energies (70 atoms, 16 k-points, with a search for the band edges over many further k-points): 2.0 min on 16 vCPUs (AMD EPYC).", "Together these used 92 vCPU-minutes.", "Of these, the runs added for a study of the band edges with spin–orbit coupling (methods run: r²SCAN, r²SCAN+SOC) used 69 vCPU-minutes.", "A calculation may also rest on runs that weren't added for it."]}}